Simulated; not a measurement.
{"title": "First ligand exchange, on GaN(10-10), with one NH₂ on each top Ga and one H on each top N: Si₂Cl₆ binds at N–H and loses Cl as HCl", "sort": "first ligand exchange", "process": "Steps of this sort occur in a precursor's half-cycle of atomic layer deposition. These molecules and this surface are one of many combinations that were calculated for comparison, and need not be a working process.", "equation": "N–H* + Si₂Cl₆ → N–Si(SiCl₃)Cl₂* + HCl", "notation": "A star marks what is bound to the surface. SiCl₃ is trichlorosilyl.", "surface": "GaN(10-10), with one NH₂ on each top Ga and one H on each top N", "molecules": ["Si₂Cl₆, hexachlorodisilane (HCDS)", "HCl, hydrogen chloride"], "series": [{"series": "on several surfaces: Si₂Cl₆ binds at X–H and loses Cl as HCl", "what_changes": "the surface", "here": "GaN(10-10), with one NH₂ on each top Ga and one H on each top N"}], "method": {"slab": "The slab was cut from the bulk crystal, with 4 bilayers and the same ending on its back. That and the lowest 2 bilayers are held. The best arrangements from annealing with the learned potential PET-MAD-S were at most 0.01 eV lower in DFT. The cell has r²SCAN+rVV10's own lattice constants. For this record DFT relaxed all but the 72 held atoms of the slab's 144 (Ga₄₈N₆₀H₃₆), in a periodic cell of 10.85 by 10.35 Å at 118° (0.99 nm²) that is 32.5 Å high. Any DFT that went into making the slab beforehand, as for its lattice constants, was done in our DFT code, another plane-wave PAW code.", "dft": "Plane-wave PAW DFT in VASP 6.6.1, with a cutoff of 500 eV, the Γ point alone, Gaussian smearing of 0.01 eV and a dipole correction. Each gas is one molecule in a box, at the same cutoff. The PAW datasets are VASP's Cl_h, Ga_d, H_GW, N_GW_new and Si, whose projectors are applied in real space on slabs. Structures were converged on r²SCAN+rVV10's own forces, to 0.03 eV/Å unless a doubt says otherwise, by our optimiser, in which a learned potential only chooses the next point. Each energy is then a single point from a fresh start, with its total moment held at a whole number. Where a closed shell on a slab had orbitals that polarise easily, or a narrow gap, a start with opposed moments was tried too, and a triplet if that won, if the gap was narrow or, in r²SCAN+rVV10, if one atom had filled and empty levels close together. A molecule with a small gap was tried at other total moments. Other methods began from r²SCAN+rVV10's moments, and on a slab kept an open shell's total. The lowest state is given, and that search can miss a lower one. The values in HSE06-D3(BJ), rev-vdW-DF2 and RPBE are such single points on r²SCAN+rVV10's structures, and not those methods' own minima or saddles. RPBE has no dispersion term, so can put a state that dispersion binds, as it does a large adsorbed molecule, far too high. Short launches in RPBE start each run, seed its spins, and print the charges of r²SCAN+rVV10's orbitals, which they then hold still. Their energies and forces, of which VASP can warn, aren't used.", "search": "Paths were searched with the potential PET-MAD (PET-MAD-S 1.6, learned from r²SCAN without spin), with D3(BJ) added. From 20 choices of reacting atoms it relaxed 204 poses with the bonds half made, tried to climb from 34 of them to saddles, and drove the bonds from 20 other starts, and found 15 paths, repeats included. The choices were of these sorts: at an NH₂ bonded to one Ga, with that group's own hydrogen; at an NH₂ bonded to one Ga, with the proton brought to an NH₂ bonded to one Ga; at an NH bonded to three Ga, with that group's own hydrogen; at an NH bonded to three Ga, with the proton brought to an NH₂ bonded to one Ga; at an NH₂ bonded to one Ga, with the proton of a neighbour, an NH bonded to three Ga; at an NH₂ bonded to one Ga, with the proton of a neighbour, an NH₂ bonded to one Ga; at an NH bonded to three Ga, with the proton of a neighbour, an NH₂ bonded to one Ga. A second learned potential made 171 further searches for saddles and relaxed 200 poses of the adsorbed gas. The path that is given began as the second potential's proposal. 9 of the lowest paths were then tried in DFT. The record gives one that runs downhill from the gas if there is one, and otherwise the lowest, preferring those without side reactions. Each saddle has a negative curvature in DFT, and was followed down on both sides. A lower path, or another reaction altogether, may exist. Any barrier between the gas and the path's start wasn't searched for in DFT.", "zero_point_terms": "They are harmonic, from the vibrations of 19 atoms at and around the reacting bonds, with all the others held. Each is for r²SCAN+rVV10's own states, and needn't suit a method whose value is between others. DFT's are from central differences of 0.03 Å, which soften the turning of an X–H, so that a free H₂'s or HF's reads up to about 200i cm⁻¹. "}, "known_errors": ["This sort of step missed our check against measurements. Against 4 measured apparent activation energies, of silanes with silica's OH and of water with Al–CH₃, with zero-point terms added, r²SCAN+rVV10 was off by 0.27 eV on average (31% of their mean size), and too low in 2. On the same structures the error was 0.26 eV (30%) in HSE06-D3(BJ), 0.28 eV (33%) in rev-vdW-DF2, 0.48 eV (56%) in RPBE. Of 5 differences over 0.3 eV between those cases, r²SCAN+rVV10 had the right sign in 3, and was off by 0.45 eV (55%) on average. One reference was measured in supercritical CO₂, and one is our slope through two measured rates. No barrier of a metal precursor, or on a nitride, was checked. As a rough test of energies, one molecule's ligand exchanges in r²SCAN+rVV10 released this share of a whole cycle's measured heat, which includes the film's condensation: 72% for Al₂O₃. These checks, and any counts of repeated searches, are from calculations in our DFT code, another code. On our DFT code's structures for 81 cases, VASP's barriers and energies differed from that code's by a mean 0.016 eV in r²SCAN+rVV10 (1.4% of their mean size), by 0.009 eV or less in HSE06-D3(BJ) and RPBE (under 1%), and by 0.031 eV in rev-vdW-DF2 (3%). In the 38 quickest of 64 cases that were repeated whole, r²SCAN+rVV10's values differed by a median 0.013 eV (1%). But three of those searches ended with another path or site, and had values up to fourfold, or 1.5 eV, apart.", "In 97 random steps of this kind, searched with one potential, a second search with twice the tries found a path more than 0.1 eV lower, or one with no barrier, in 16, where barriers averaged 0.9 eV. Three slower ones hadn't ended, and neither search can find a mechanism that wasn't among its routes.", "In our DFT code, a finer k-mesh moved barriers and reaction energies by under 0.01 eV on average (under 1%), and by 0.17 eV at most.", "Energies are electronic ones, extrapolated to no smearing, with no zero-point, thermal or entropy terms and no spin–orbit coupling. They hold for this slab and coverage, and the slab's size wasn't varied for this case."], "doubts": ["Some of these results are doubtful; see the notes after them."], "reacting_bonds": {"site_and_mechanism": "at an NH₂ bonded to one Ga, with the proton brought to an NH₂ bonded to one Ga (as the search began, since a pair that it drew together doesn't meet on the path)", "bonds_to_form": ["Si145–N109"], "bonds_to_break": ["N109–H110", "Si145–Cl151"], "pairs_that_the_search_drew_together": ["H110–Cl151", "H110–N103"]}, "outcome": "One saddle was found on the path. The path's largest rise is from the path's end to the products apart.", "values": [{"quantity": "barrier", "definition": "The energy of the saddle less that of the adsorbed complex. The path itself starts 0.46 eV above the latter, and no barrier between those two was calculated.", "eV": {"r²SCAN+rVV10": 0.51, "HSE06-D3(BJ)": 0.57, "rev-vdW-DF2": 0.51, "RPBE": 0.75}, "agreement": "The slab's 3 methods with dispersion span 0.06 eV, or 12% of r²SCAN+rVV10's value.", "zero_point_term_to_add_eV": {"r²SCAN+rVV10": -0.1}}, {"quantity": "saddle's energy from the gas", "definition": "The energy of the saddle less that of the reactants apart. It's negative where the saddle lies below the gas's level.", "eV": {"r²SCAN+rVV10": -0.9, "HSE06-D3(BJ)": -1.08, "rev-vdW-DF2": -0.75, "RPBE": 1.04}, "agreement": "The slab's 3 methods with dispersion agree on the sign, and span 0.33 eV, or 37% of r²SCAN+rVV10's value. RPBE, without dispersion, has the opposite sign to r²SCAN+rVV10.", "zero_point_term_to_add_eV": {"r²SCAN+rVV10": -0.05}}, {"quantity": "reverse barrier", "definition": "The energy of the saddle less that of the path's end.", "eV": {"r²SCAN+rVV10": 1.03, "HSE06-D3(BJ)": 1.07, "rev-vdW-DF2": 0.92, "RPBE": 0.9}, "agreement": "The slab's 3 methods with dispersion span 0.15 eV, or 15% of r²SCAN+rVV10's value.", "zero_point_term_to_add_eV": {"r²SCAN+rVV10": -0.12}}, {"quantity": "largest rise", "definition": "Each method's own largest rise from one state to a later one, between the reactants and the products, among the states that it calculated. In r²SCAN+rVV10 it's from the path's end to the products apart.", "eV": {"HSE06-D3(BJ)": 1.57, "rev-vdW-DF2": 1.41, "RPBE": 1.04}, "zero_point_term_to_add_eV": {"r²SCAN+rVV10": -0.19}}, {"quantity": "adsorption energy", "definition": "The energy of the adsorbed complex less that of the reactants apart. It's negative where the gas binds. The value includes a change of the surface's own, in which N106–H107 parted. Only places near the reacting sites were searched. In that state Si145–Cl150 is already 23% longer than in the gas, so the molecule is partly split, and a whole one may bind far less.", "eV": {"r²SCAN+rVV10": -1.41, "HSE06-D3(BJ)": -1.66, "rev-vdW-DF2": -1.27, "RPBE": 0.29}, "agreement": "The slab's 3 methods with dispersion agree on the sign, and span 0.39 eV, or 28% of r²SCAN+rVV10's value. RPBE, without dispersion, has the opposite sign to r²SCAN+rVV10.", "zero_point_term_to_add_eV": {"r²SCAN+rVV10": 0.05}}, {"quantity": "reaction energy", "definition": "The energy of the products apart less that of the reactants apart. It's negative where the step releases energy. The surface after was relaxed from this path's end, and may not be in its lowest form.", "eV": {"r²SCAN+rVV10": -0.38, "HSE06-D3(BJ)": -0.58, "rev-vdW-DF2": -0.26, "RPBE": 0.88}, "agreement": "The slab's 3 methods with dispersion agree on the sign, and span 0.32 eV, or 84% of r²SCAN+rVV10's value. RPBE, without dispersion, has the opposite sign to r²SCAN+rVV10.", "zero_point_term_to_add_eV": {"r²SCAN+rVV10": -0.12}}, {"quantity": "reaction energy to the lowest product found", "definition": "The same equation's energy, to the lowest product of a separate search over sites and conformers, which a learned potential proposed and DFT relaxed. No path to that product was calculated. This case's series take this value. Its route or site, before it relaxed: at an NH₂ bonded to one Ga, with the proton of a neighbour, an NH₂ bonded to one Ga. In it N100 is bonded to H102, Si145 and Ga86; N109 is bonded to H110, H111, Si145 and Ga89; Si145 is bonded to N100, N109, Cl150, Si147 and Cl152.", "eV": {"r²SCAN+rVV10": -0.67, "HSE06-D3(BJ)": -0.91, "rev-vdW-DF2": -0.55, "RPBE": 0.7}, "agreement": "The slab's 3 methods with dispersion agree on the sign, and span 0.36 eV, or 54% of r²SCAN+rVV10's value. RPBE, without dispersion, has the opposite sign to r²SCAN+rVV10."}, {"quantity": "reaction energy before anything leaves", "definition": "The energy of the path's end less that of the reactants apart. At the path's end the acid is a salt, with its proton on N103, 2.1 Å from the halide.", "eV": {"r²SCAN+rVV10": -1.93, "HSE06-D3(BJ)": -2.15, "rev-vdW-DF2": -1.67, "RPBE": 0.14}, "agreement": "The slab's 3 methods with dispersion agree on the sign, and span 0.48 eV, or 25% of r²SCAN+rVV10's value. RPBE, without dispersion, has the opposite sign to r²SCAN+rVV10.", "zero_point_term_to_add_eV": {"r²SCAN+rVV10": 0.07}}, {"quantity": "desorption energy of what leaves", "definition": "The energy of the products apart less that of the path's end. It includes the surface's relaxation afterwards, and no barrier to it was searched for. At the path's end the acid is a salt, with its proton on N103, 2.1 Å from the halide.", "eV": {"HSE06-D3(BJ)": 1.57, "rev-vdW-DF2": 1.41, "RPBE": 0.74}, "zero_point_term_to_add_eV": {"r²SCAN+rVV10": -0.19}}], "rate_constants": {"about": "log₁₀ of rates in s⁻¹ over one saddle at one site, by harmonic transition-state theory. Each takes its method's energies, and r²SCAN+rVV10's quantum vibrations of the atoms that the zero-point terms cover, with those under 50 cm⁻¹ raised to that. The spread is that of the methods with dispersion. It isn't the whole error, since tunnelling, other paths, anharmonic motion and the other atoms' entropy are left out. None is given where a barrier is too low for the theory, or from a molecule that the method binds by under 3kT. They haven't been checked against measurements, and aren't rates of growth or etching.", "tables": [{"of": "From the adsorbed complex over the saddle. The molecule can desorb instead, so this doesn't rank gases by how readily they react. The products lie above this saddle, so the whole step can be far slower.", "rates": [{"celsius": 100, "log10_per_second": {"r²SCAN+rVV10": 7.1, "HSE06-D3(BJ)": 6.2, "rev-vdW-DF2": 7.1, "RPBE": null}, "spread_in_decades": 0.9}, {"celsius": 200, "log10_per_second": {"r²SCAN+rVV10": 8.3, "HSE06-D3(BJ)": 7.6, "rev-vdW-DF2": 8.3, "RPBE": null}, "spread_in_decades": 0.7}, {"celsius": 300, "log10_per_second": {"r²SCAN+rVV10": 9.0, "HSE06-D3(BJ)": 8.5, "rev-vdW-DF2": 9.1, "RPBE": null}, "spread_in_decades": 0.6}, {"celsius": 400, "log10_per_second": {"r²SCAN+rVV10": 9.6, "HSE06-D3(BJ)": 9.2, "rev-vdW-DF2": 9.6, "RPBE": null}, "spread_in_decades": 0.4}]}, {"of": "Backwards from the path's end over the saddle. The molecule can desorb instead, so this doesn't rank gases by how readily they react.", "rates": [{"celsius": 100, "log10_per_second": {"r²SCAN+rVV10": 0.3, "HSE06-D3(BJ)": -0.3, "rev-vdW-DF2": 1.8, "RPBE": 2.1}, "spread_in_decades": 2.1}, {"celsius": 200, "log10_per_second": {"r²SCAN+rVV10": 2.9, "HSE06-D3(BJ)": 2.5, "rev-vdW-DF2": 4.1, "RPBE": 4.4}, "spread_in_decades": 1.6}, {"celsius": 300, "log10_per_second": {"r²SCAN+rVV10": 4.7, "HSE06-D3(BJ)": 4.3, "rev-vdW-DF2": 5.7, "RPBE": 5.8}, "spread_in_decades": 1.4}, {"celsius": 400, "log10_per_second": {"r²SCAN+rVV10": 5.9, "HSE06-D3(BJ)": 5.6, "rev-vdW-DF2": 6.8, "RPBE": 6.9}, "spread_in_decades": 1.2}]}]}, "notes": ["HSE06-D3(BJ)'s exact exchange is on VASP's coarser grid (PRECFOCK = Fast). "], "states": {"about": "All of these are r²SCAN+rVV10's, unless a key names another method. An atom's number is its place in the cell, and a bonded neighbour is any atom within about 1.3 times the sum of the covalent radii, which at a saddle can be a mere contact. Energies count from the surface before the step, with any arriving gas far away. An imaginary wavenumber is from DFT's curvature along a direction that the optimiser's model gave, so its size is roughly a lower limit. Stiff vibrations are the harmonic ones above 1300 cm⁻¹, of the atoms around the reacting bonds alone. A slab's gap and edges are those of the whole thin slab at its k-points, surface states and underside included, so they aren't the material's own. Where a molecule has no bound empty level, its LUMO is a state of its box. The dipole is the whole cell's, and is positive where its positive end is on top. Bader's charges are from VASP's smooth valence density, in basins that critic2 found, and in tests lay up to 0.23 e from those of our DFT code (about 6% of Si's, and 10% of H's). Bader's charges are left out where their basins were doubtful, and on a slab with covalent bonds between like atoms, where their signs can mislead. Hirshfeld's are on another scale, and are usually several times smaller. ", "in_order": [{"state": "the surface before the step", "is": "a minimum", "lengths_Å": {"N109–H110": 1.02, "H110–N103": 3.62}, "stiff_vibrations_per_cm": [1561, 1585, 3396, 3409, 3414, 3509, 3513], "bonded_neighbours_Å": {"N103": "H104 1.02, H105 1.02, Ga87 1.89", "N109": "H110 1.02, H111 1.02, Ga89 1.89", "H110": "N109 1.02"}, "bader_charges_e": {"N103": -1.41, "N109": -1.41, "H110": 0.4}, "hirshfeld_charges_e": {"N103": -0.33, "N109": -0.33, "H110": 0.09}, "gap_eV": {"r²SCAN+rVV10": 2.56, "HSE06-D3(BJ)": 3.57}, "band_edges_from_the_vacuum_eV": {"r²SCAN+rVV10": {"highest_filled": -5.09, "lowest_empty": -2.53}, "HSE06-D3(BJ)": {"highest_filled": -5.75, "lowest_empty": -2.18}}, "dipole_e_Å": 0.3}, {"state": "the arriving gas", "is": "a molecule of Si₂Cl₆", "lengths_Å": {"Si145–Cl151": 2.03}, "bonded_neighbours_Å": {"Si145": "Cl152 2.03, Cl150 2.03, Cl151 2.03, Si147 2.33", "Cl151": "Si145 2.03"}, "hirshfeld_charges_e": {"Si145": 0.26, "Cl151": -0.09}, "homo_lumo_gap_eV": {"r²SCAN+rVV10": 6.09, "HSE06-D3(BJ)": 6.83}}, {"state": "the adsorbed complex", "is": "a minimum off the path, the lowest that was found with the gas whole, which may lie at another site", "energy_eV": -1.41, "lengths_Å": {"Si145–Cl151": 2.2, "Si145–N106": 1.71, "Si145–H108": 2.15}, "stiff_vibrations_per_cm": [1343, 1564, 1594, 3158, 3415, 3430, 3501, 3508], "bonded_neighbours_Å": {"N106": "H108 1.02, Si145 1.71, Ga88 1.89", "H108": "N106 1.02", "Si145": "N106 1.71, Cl152 2.10, Cl151 2.20, Cl150 2.49, Si147 2.36", "Cl151": "Si145 2.20"}, "bader_charges_e": {"N106": -1.76, "H108": 0.43, "Si145": 2.34, "Cl151": -0.75, "sum over the atoms from the gas": -0.11}, "hirshfeld_charges_e": {"N106": -0.37, "H108": 0.07, "Si145": 0.26, "Cl151": -0.18}, "gap_eV": {"r²SCAN+rVV10": 2.59, "HSE06-D3(BJ)": 3.6}, "dipole_e_Å": -0.67, "other_bonds_since_the_reactants": "N100–H107 and N106–Si145 formed, and N106–H107 parted"}, {"state": "the path's start", "is": "a minimum", "energy_eV": -0.95, "lengths_Å": {"Si145–N109": 1.8, "N109–H110": 1.08, "Si145–Cl151": 2.41, "H110–Cl151": 2.73, "H110–N103": 1.68}}, {"state": "the saddle", "is": "a saddle", "energy_eV": -0.9, "lengths_Å": {"Si145–N109": 1.77, "N109–H110": 1.25, "Si145–Cl151": 2.6, "H110–Cl151": 2.79, "H110–N103": 1.36}, "angles_deg": {"H110–N109–Si145": 105, "Cl151–Si145–N109": 83}, "imaginary_wavenumber_per_cm": 738, "stiff_vibrations_per_cm": [1515, 1576, 1636, 3386, 3447, 3476, 3533], "bonded_neighbours_Å": {"N103": "H104 1.02, H105 1.02, Ga87 1.92", "N109": "H111 1.02, H110 1.25, Si145 1.77, Ga89 1.98", "H110": "N109 1.25", "Si145": "N109 1.77, Cl152 2.07, Cl150 2.16, Cl151 2.60, Si147 2.35", "Cl151": "Si145 2.60"}, "bader_charges_e": {"N103": -1.37, "N109": -1.67, "H110": 0.51, "Si145": 2.27, "Cl151": -0.73}, "hirshfeld_charges_e": {"N103": -0.24, "N109": -0.27, "H110": 0.06, "Si145": 0.29, "Cl151": -0.22}, "gap_eV": {"r²SCAN+rVV10": 2.58, "HSE06-D3(BJ)": 3.6}, "dipole_e_Å": -0.61}, {"state": "the path's end", "is": "a minimum", "energy_eV": -1.93, "lengths_Å": {"Si145–N109": 1.67, "N109–H110": 2.79, "Si145–Cl151": 3.79, "H110–Cl151": 2.08, "H110–N103": 1.05}, "stiff_vibrations_per_cm": [1386, 1622, 1664, 2969, 3008, 3225, 3448, 3480], "bonded_neighbours_Å": {"N103": "H104 1.02, H105 1.04, H110 1.05, Ga87 1.99", "N109": "H111 1.03, Si145 1.67, Ga89 1.87", "H110": "N103 1.05", "Si145": "N109 1.67, Cl150 2.06, Cl152 2.08, Si147 2.35", "Cl151": "none"}, "bader_charges_e": {"N103": -1.39, "N109": -1.82, "H110": 0.51, "Si145": 2.48, "Cl151": -0.76}, "hirshfeld_charges_e": {"N103": -0.18, "N109": -0.37, "H110": 0.08, "Si145": 0.3, "Cl151": -0.28}, "gap_eV": {"r²SCAN+rVV10": 2.59, "HSE06-D3(BJ)": 3.6}, "dipole_e_Å": -0.5}, {"state": "the surface after the step", "is": "a minimum", "lengths_Å": {"Si145–N109": 1.68}, "stiff_vibrations_per_cm": [1581, 3275, 3423, 3503, 3511], "bonded_neighbours_Å": {"N103": "H104 1.02, H105 1.02, Ga87 1.89", "N109": "H111 1.03, Si145 1.68, Ga89 1.89", "Si145": "N109 1.68, Cl150 2.07, Cl152 2.09, Si147 2.34"}, "bader_charges_e": {"N103": -1.42, "N109": -1.82, "Si145": 2.5}, "hirshfeld_charges_e": {"N103": -0.32, "N109": -0.36, "Si145": 0.29}, "gap_eV": {"r²SCAN+rVV10": 2.58, "HSE06-D3(BJ)": 3.59}, "band_edges_from_the_vacuum_eV": {"r²SCAN+rVV10": {"highest_filled": -6.12, "lowest_empty": -3.54}, "HSE06-D3(BJ)": {"highest_filled": -6.77, "lowest_empty": -3.18}}, "dipole_e_Å": -0.25}, {"state": "the leaving gas", "is": "a molecule of HCl", "lengths_Å": {"H110–Cl151": 1.28}, "stiff_vibrations_per_cm": [2970], "bonded_neighbours_Å": {"H110": "Cl151 1.28", "Cl151": "H110 1.28"}, "bader_charges_e": {"H110": 0.29, "Cl151": -0.29}, "hirshfeld_charges_e": {"H110": 0.11, "Cl151": -0.11}, "homo_lumo_gap_eV": {"r²SCAN+rVV10": 7.8, "HSE06-D3(BJ)": 8.31}}]}, "structures": {"about": "Positions in Å of the reacting groups and the atoms that hold them, with the vacuum along +z. The slab is periodic in its plane, so two bonded atoms may be printed a cell apart. The minima and saddles are r²SCAN+rVV10's.", "the path's start": "Ga87 0.46 9.08 17.59; Ga89 3.27 10.63 17.60; N103 0.71 8.88 19.45; H104 -0.03 9.24 20.04; H105 1.03 8.01 19.87; N109 2.95 10.50 19.58; H110 2.09 9.83 19.60; H111 2.56 11.43 19.73; Si145 3.78 10.22 21.15; Cl146 7.01 11.32 22.64; Si147 5.88 9.70 22.07; Cl148 5.54 8.58 23.73; Cl149 7.15 8.59 20.87; Cl150 3.91 12.39 21.51; Cl151 3.79 7.89 20.51; Cl152 2.29 9.86 22.54", "the saddle": "Ga87 0.47 9.09 17.56; Ga89 3.26 10.62 17.62; N103 0.76 8.94 19.44; H104 0.01 9.31 20.02; H105 1.07 8.06 19.86; N109 2.86 10.47 19.55; H110 1.86 9.73 19.56; H111 2.47 11.41 19.69; Si145 3.63 10.23 21.13; Cl146 6.85 11.07 22.68; Si147 5.69 9.53 22.00; Cl148 5.32 8.31 23.59; Cl149 6.96 8.48 20.75; Cl150 3.81 12.34 21.59; Cl151 3.61 7.73 20.41; Cl152 2.13 9.78 22.48", "the path's end": "Ga87 0.48 9.09 17.55; Ga89 3.27 10.61 17.61; N103 0.52 8.53 19.45; H104 0.42 9.32 20.09; H105 -0.26 7.86 19.61; N109 3.25 10.11 19.41; H110 1.40 8.05 19.77; H111 3.21 9.09 19.55; Si145 3.52 10.81 20.90; Cl146 6.65 11.40 22.74; Si147 5.35 9.95 22.10; Cl148 4.80 8.86 23.72; Cl149 6.46 8.66 20.89; Cl150 3.64 12.86 20.86; Cl151 3.14 7.08 20.36; Cl152 1.89 10.45 22.14"}, "notes_on_the_results": {"doubts": ["The path's start lies 0.46 eV above the adsorbed complex. No path up to it was converged, so a higher saddle may lie there. Or a much easier way may start from that complex.", "By the adsorbed complex, N106–H107 parted too. The equation doesn't show that, and the energies include it."]}, "run_times": ["search for the step's paths with the learned potential PET-MAD and D3(BJ) (152 atoms): 11,399 s on 16 vCPUs (AMD EPYC).", "first guesses at the step's saddles with the learned potential PET-MAD and D3(BJ) (152 atoms): 623 s on 16 vCPUs (AMD EPYC).", "searches for saddles and their ends with a learned potential, and not DFT, 3 runs (152 atoms): 26 to 640 s each on one shared H100.", "turning groups about their bonds, with no energies: 4 s on 4 vCPUs (AMD EPYC).", "relaxations with a learned potential, and not DFT, 2 runs (150 to 152 atoms): 27 to 34 s each on one shared H100.", "checks of the proposed structures with the learned potential PET-MAD and D3(BJ), 2 runs (152 atoms): 44 to 2,467 s each on 8 vCPUs (AMD EPYC).", "r²SCAN+rVV10 relaxation in VASP, with the learned potential PET-MAD choosing the steps, 11 runs (144 to 152 atoms): 590 to 2,086 s each on 32 vCPUs (AMD EPYC, Intel Xeon).", "r²SCAN+rVV10 single point in VASP, after a rough start in RPBE, 14 runs (144 to 152 atoms): 428 to 760 s each on 32 vCPUs (AMD EPYC, Intel Xeon).", "r²SCAN+rVV10 relaxation of a molecule in VASP, with the learned potential PET-MAD choosing the steps, 2 runs (2 to 8 atoms): 79 to 668 s each on 8 vCPUs (AMD EPYC).", "r²SCAN+rVV10 single point of a molecule in VASP, after a rough start in RPBE, 2 runs (2 to 8 atoms): 95 to 175 s each on 8 vCPUs (AMD EPYC).", "r²SCAN+rVV10 search for saddles and their ends in VASP, with the learned potential PET-MAD choosing the steps, 2 runs (152 atoms): 17,645 to 38,637 s each on 32 vCPUs (AMD EPYC, Intel Xeon).", "search for the lowest product with the learned potential PET-MAD and D3(BJ) (152 atoms): 980 s on 16 vCPUs (AMD EPYC).", "rev-vdW-DF2 single point in VASP, after a rough start in RPBE, 6 runs (144 to 152 atoms): 342 to 627 s each on 16 vCPUs (AMD EPYC, Intel Xeon).", "RPBE single point in VASP, after a rough start in RPBE, 6 runs (144 to 152 atoms): 250 to 504 s each on 16 vCPUs (AMD EPYC, Intel Xeon).", "HSE06-D3(BJ) single point in VASP, after a rough start in RPBE, 6 runs (144 to 152 atoms): 845 to 1,216 s each on 32 vCPUs (AMD EPYC).", "rev-vdW-DF2 single point of a molecule in VASP, after a rough start in RPBE, 2 runs (2 to 8 atoms): 26 to 82 s each on 8 vCPUs (AMD EPYC).", "RPBE single point of a molecule in VASP, after a rough start in RPBE, 2 runs (2 to 8 atoms): 17 to 45 s each on 8 vCPUs (AMD EPYC).", "HSE06-D3(BJ) single point of a molecule in VASP, after a rough start in RPBE, 2 runs (2 to 8 atoms): 21 to 70 s each on 8 vCPUs (AMD EPYC).", "r²SCAN+rVV10 force constants by finite differences in VASP, 5 runs (144 to 152 atoms): 8,182 to 15,454 s each on 32 vCPUs (AMD EPYC, Intel Xeon).", "r²SCAN+rVV10 force constants by finite differences in VASP, 2 runs (2 to 8 atoms): 185 to 2,089 s each on 8 vCPUs (AMD EPYC)."]}